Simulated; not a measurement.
{"series": "Loss of SMe2 from Ti(SMe2)Z4 as a neutral molecule, in the gas", "what_changes": "the ligand Z, which stays", "about": "These values are gathered from the members' own records, and the series may have further members that aren't given here. A pair of members is compared in the methods that have both. The methods disagree on it if two put it in opposite orders, each by more than any stated margin, and it's otherwise too close to tell if one is within that margin. Signs are counted likewise. A percentage is null where the mean size is within the margin. Agreement between methods doesn't show that they're right.", "quantities": [{"quantity": "the reaction's enthalpy at 298 K, in kJ/mol", "methods_and_checks": ["Single points, in Gaussian bases, on PBE0-D3(BJ) structures, with shared vibrational and spin–orbit terms. CCSD(T) is in a triple-zeta basis, with MP2's correction to quadruple zeta. A member may never have been made. The check that follows covers only the members that are marked as within it. On 25 measured binding enthalpies of neutral ligands (mostly CO on transition metals, and amines and ethers on group 13), ωB97M-V is off by a mean of 13 kJ/mol (12%), and misses the marks that were set beforehand."], "members": [{"member": "TiF4(SMe2) (Z = F)", "ωB97M-V": 49.5, "PBE0-D3(BJ)": 51.4, "r²SCAN-D4": 54.6, "ωB97M(2)": 51.8, "CCSD(T)": 54.4}, {"member": "TiCl4(SMe2) (Z = Cl)", "ωB97M-V": 47.9, "PBE0-D3(BJ)": 54.5, "r²SCAN-D4": 50.1, "ωB97M(2)": 51.0, "CCSD(T)": 50.4}, {"member": "Ti(NMe2)4(SMe2) (Z = NMe2, dimethylamido)", "note": "In the lowest form found, SMe2 is only loosely held, over 1.3 times the sum of the covalent radii from the centre.", "ωB97M-V": 18.2, "PBE0-D3(BJ)": 18.6, "r²SCAN-D4": 16.2, "ωB97M(2)": 17.4, "CCSD(T)": 19.2}, {"member": "Ti(OMe)4(SMe2) (Z = OMe, methoxo)", "ωB97M-V": 31.9, "PBE0-D3(BJ)": 31.1, "r²SCAN-D4": 33.6, "ωB97M(2)": 34.8, "CCSD(T)": 37.6}], "agreement": {"margin": 4.0, "all methods": {"on_each_member's_sign": {"agree": 4, "disagree": 0}, "on_each_pair's_order": {"agree": 5, "disagree": 0, "too_close_to_tell": 1}}, "PBE0-D3(BJ) against ωB97M-V": {"on_each_member's_sign": {"agree": 4, "disagree": 0}, "on_each_pair's_order": {"agree": 5, "disagree": 0, "too_close_to_tell": 1}, "mean_difference": 2.03, "mean_absolute_difference_as_percent_of_the_mean_size": 6.6, "mean_absolute_difference_in_changes_between_members_as_percent_of_their_mean_size": 21.6}, "r²SCAN-D4 against ωB97M-V": {"on_each_member's_sign": {"agree": 4, "disagree": 0}, "on_each_pair's_order": {"agree": 5, "disagree": 0, "too_close_to_tell": 1}, "mean_difference": 1.75, "mean_absolute_difference_as_percent_of_the_mean_size": 7.5, "mean_absolute_difference_in_changes_between_members_as_percent_of_their_mean_size": 19.8}, "ωB97M(2) against ωB97M-V": {"on_each_member's_sign": {"agree": 4, "disagree": 0}, "on_each_pair's_order": {"agree": 5, "disagree": 0, "too_close_to_tell": 1}, "mean_difference": 1.87, "mean_absolute_difference_as_percent_of_the_mean_size": 6.2, "mean_absolute_difference_in_changes_between_members_as_percent_of_their_mean_size": 11.2}, "CCSD(T) against ωB97M-V": {"on_each_member's_sign": {"agree": 4, "disagree": 0}, "on_each_pair's_order": {"agree": 5, "disagree": 0, "too_close_to_tell": 1}, "mean_difference": 3.53, "mean_absolute_difference_as_percent_of_the_mean_size": 9.6, "mean_absolute_difference_in_changes_between_members_as_percent_of_their_mean_size": 15.0}}}, {"quantity": "the length of the bond that breaks, in Å", "methods_and_checks": ["Relaxed in PBE0-D3(BJ), in the DFT code. On 33 measured gas-phase bond lengths, PBE0-D3(BJ) is off by a mean of 0.009 Å (0.5%), and passes the marks that were set beforehand."], "members": [{"member": "TiF4(SMe2) (Z = F)", "PBE0-D3(BJ)": 2.72}, {"member": "TiCl4(SMe2) (Z = Cl)", "PBE0-D3(BJ)": 2.672}, {"member": "Ti(OMe)4(SMe2) (Z = OMe, methoxo)", "PBE0-D3(BJ)": 2.823}]}]}